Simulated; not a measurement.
{"formula": "BiRuO5", "space_group": "P1", "property": "phonon spectrum", "method": {"name": "harmonic phonons by finite displacements in r²SCAN+rVV10", "program": "Our DFT code for the forces and phonopy 4.13 for the interpolation, with our own scripts for the force constants and sums", "known_error": "In our tests of r²SCAN, 11 of 136 crystals with a measured structure had an imaginary mode, and in 7 crystals whose lowest mode was at 20i to 73i cm⁻¹, VASP's lay within 9 cm⁻¹ of it."}, "notes": ["The force constants are from frozen waves at 8 distinct wavevectors, on a superlattice that is at least 11 Å across. The softest waves were calculated again with more k-points.", "The band gap in r²SCAN+rVV10 is too small for Born charges, so the LO–TO splitting is left out near Γ, and the top of each band of modes may be too low. So may the highest frequency, and any gap between the bands may be too wide or not be real.", "The zone's boundary is listed only where a wave doubles the cell.", "The dispersion's lines are in the reciprocal axes of the conventional cell, and run from Γ up to the wave that doubles the primitive cell. A point with * is interpolated, which is least sure for the lowest branches, and can make a real mode imaginary. Without the LO–TO splitting, its longitudinal modes may be too low at ζ = 0, and any interpolated point is less sure.", "A negative frequency is an imaginary one.", "Wavevectors q are in the reciprocal axes of the conventional cell.", "The vibrations are calculated without spin–orbit coupling, which can shift them with such heavy atoms.", "The remaining notes are on the crystal's structure and ground state.", "Without a U, the gap in r²SCAN+rVV10 of a compound with moments on an open d shell can be several times too narrow.", "The magnetic orders were compared without spin–orbit coupling, which is strong on Ru, and can change which is lowest.", "r²SCAN+rVV10 can choose the wrong magnetic order, or give one to a crystal that really has none."], "caution": "Some of these results are doubtful; see the notes after them.", "values": {"has_imaginary_modes": true, "most_imaginary_frequency_cm-1": -21, "most_imaginary_at": "q = (0, 1/2, 0)", "highest_frequency_cm-1": 826, "optical_frequencies_at_gamma_cm-1": [58, 69, 87, 103, 107, 113, 120, 131, 139, 146, 149, 180, 189, 203, 221, 256, 286, 291, 306, 330, 332, 334, 361, 383, 400, 415, 427, 449, 460, 562, 602, 708, 716, 733, 744, 752, 772, 794, 816], "frequencies_at_zone_boundary_cm-1": {"q = (0, 1/2, 0)": [-21, 25, 64, 76, 85, 92, 109, 115, 116, 122, 140, 145, 147, 158, 167, 183, 188, 212, 256, 273, 298, 313, 325, 334, 348, 359, 386, 409, 415, 445, 453, 462, 565, 583, 710, 718, 726, 739, 751, 768, 801, 823], "q = (0, 1/2, 1/2)": [15, 25, 68, 78, 90, 95, 108, 113, 116, 124, 131, 146, 150, 157, 163, 174, 196, 215, 255, 273, 291, 315, 327, 334, 342, 368, 383, 410, 415, 444, 453, 461, 566, 583, 711, 717, 724, 738, 756, 768, 797, 826], "q = (0, 0, 1/2)": [20, 30, 32, 54, 65, 82, 101, 111, 113, 123, 130, 134, 149, 149, 182, 186, 197, 225, 266, 277, 297, 308, 326, 330, 345, 362, 383, 404, 416, 428, 448, 462, 563, 609, 706, 718, 735, 743, 754, 776, 793, 816], "q = (1/2, 0, 0)": [24, 43, 59, 69, 89, 93, 105, 109, 125, 129, 138, 145, 162, 165, 179, 185, 197, 210, 258, 275, 296, 299, 323, 326, 328, 344, 381, 407, 436, 446, 448, 457, 565, 577, 705, 721, 741, 750, 755, 772, 805, 811], "q = (1/2, 0, 1/2)": [28, 37, 60, 63, 88, 93, 108, 113, 126, 132, 141, 143, 156, 167, 183, 184, 197, 209, 255, 273, 295, 302, 322, 325, 330, 344, 380, 408, 436, 444, 449, 455, 567, 578, 704, 721, 738, 748, 759, 775, 802, 813], "q = (1/2, 1/2, 1/2)": [44, 47, 55, 62, 74, 82, 90, 96, 125, 130, 142, 148, 160, 170, 184, 185, 201, 215, 266, 283, 294, 296, 323, 328, 336, 357, 379, 399, 429, 438, 453, 457, 568, 580, 711, 726, 748, 758, 764, 787, 802, 810], "q = (1/2, 1/2, 0)": [44, 48, 58, 62, 75, 80, 93, 100, 124, 134, 138, 146, 160, 166, 179, 187, 208, 215, 263, 284, 291, 294, 325, 327, 336, 354, 383, 401, 429, 437, 455, 458, 567, 581, 711, 727, 747, 759, 764, 785, 804, 810]}, "dispersion_cm-1": {"(ζ, 0, 0)": {"ζ = 0": [0, 0, 0, 58, 69, 87, 103, 107, 113, 120, 131, 139, 146, 149, 180, 189, 203, 221, 256, 286, 291, 306, 330, 332, 334, 361, 383, 400, 415, 427, 449, 460, 562, 602, 708, 716, 733, 744, 752, 772, 794, 816], "ζ = 1/12*": [-20, -10, 31, 59, 72, 87, 103, 107, 110, 121, 130, 141, 148, 151, 179, 188, 204, 221, 257, 287, 291, 306, 329, 331, 334, 359, 383, 400, 418, 428, 449, 460, 562, 600, 708, 716, 734, 744, 752, 772, 794, 816], "ζ = 1/4*": [-12, 19, 62, 65, 80, 89, 98, 102, 112, 127, 133, 146, 154, 163, 173, 184, 205, 217, 258, 284, 293, 301, 324, 328, 333, 351, 381, 402, 428, 436, 449, 460, 563, 591, 707, 719, 736, 747, 754, 772, 798, 815], "ζ = 1/2": [24, 43, 59, 69, 89, 93, 105, 109, 125, 129, 138, 145, 162, 165, 179, 185, 197, 210, 258, 275, 296, 299, 323, 326, 328, 344, 381, 407, 436, 446, 448, 457, 565, 577, 705, 721, 741, 750, 755, 772, 805, 811]}, "(0, ζ, 0)": {"ζ = 0": [0, 0, 0, 58, 69, 87, 103, 107, 113, 120, 131, 139, 146, 149, 180, 189, 203, 221, 256, 286, 291, 306, 330, 332, 334, 361, 383, 400, 415, 427, 449, 460, 562, 602, 708, 716, 733, 744, 752, 772, 794, 816], "ζ = 1/4*": [-13, 14, 51, 65, 83, 87, 104, 113, 119, 120, 131, 135, 142, 155, 171, 186, 199, 220, 259, 280, 292, 309, 326, 333, 341, 362, 383, 404, 414, 437, 454, 461, 564, 591, 711, 717, 726, 742, 753, 770, 797, 819], "ζ = 1/2": [-21, 25, 64, 76, 85, 92, 109, 115, 116, 122, 140, 145, 147, 158, 167, 183, 188, 212, 256, 273, 298, 313, 325, 334, 348, 359, 386, 409, 415, 445, 453, 462, 565, 583, 710, 718, 726, 739, 751, 768, 801, 823]}, "(0, 0, ζ)": {"ζ = 0": [0, 0, 0, 58, 69, 87, 103, 107, 113, 120, 131, 139, 146, 149, 180, 189, 203, 221, 256, 286, 291, 306, 330, 332, 334, 361, 383, 400, 415, 427, 449, 460, 562, 602, 708, 716, 733, 744, 752, 772, 794, 816], "ζ = 1/24*": [-3, 3, 6, 58, 69, 87, 103, 107, 113, 120, 131, 139, 146, 149, 180, 189, 203, 221, 256, 286, 291, 307, 329, 332, 334, 361, 383, 400, 415, 427, 449, 460, 562, 602, 708, 716, 733, 744, 752, 772, 793, 816], "ζ = 1/4*": [13, 19, 24, 56, 67, 85, 102, 108, 114, 122, 129, 136, 148, 150, 180, 189, 199, 224, 260, 282, 294, 307, 326, 332, 341, 361, 383, 402, 416, 427, 449, 461, 562, 606, 707, 717, 734, 743, 753, 774, 793, 816], "ζ = 1/2": [20, 30, 32, 54, 65, 82, 101, 111, 113, 123, 130, 134, 149, 149, 182, 186, 197, 225, 266, 277, 297, 308, 326, 330, 345, 362, 383, 404, 416, 428, 448, 462, 563, 609, 706, 718, 735, 743, 754, 776, 793, 816]}}, "density_of_states": {"bin_width_cm-1": 50, "percent_of_modes": [5, 10, 14, 10, 3, 8, 9, 4, 8, 4, 0, 5, 0, 0, 9, 7, 3], "percent_imaginary": 0.6}, "mean_frequency_cm-1": null, "zero_point_energy_meV_per_atom": null, "vibrational_entropy_J_per_K_mol_atoms": null, "isochoric_heat_capacity_J_per_K_mol_atoms": null}, "structure": {"cell": {"a": 5.632, "b": 5.713, "c": 8.092, "alpha": 111.01, "beta": 90.32, "gamma": 113}, "sites": [["Bi", "1a", 0, 0, 0], ["Bi", "1a", 0.4127, 0.7757, 0.6358], ["Ru", "1a", 0.4056, 0.6367, 0.0677], ["Ru", "1a", 0.7871, 0.3442, 0.5823], ["O", "1a", 0.0793, 0.3418, 0.5019], ["O", "1a", 0.0512, 0.743, 0.7529], ["O", "1a", 0.2399, 0.3286, 0.8787], ["O", "1a", 0.259, 0.4753, 0.215], ["O", "1a", 0.2801, 0.8886, 0.1281], ["O", "1a", 0.5765, 0.0014, 0.4353], ["O", "1a", 0.6277, 0.5061, 0.5052], ["O", "1a", 0.5832, 0.8164, 0.8846], ["O", "1a", 0.7112, 0.2635, 0.7703], ["O", "1a", 0.7385, 0.7283, 0.1396]], "relaxed_in": "r²SCAN+rVV10", "starting_structure": "a calculated one from the Alexandria database"}, "ground_state": {"method": "r²SCAN+rVV10", "program": "our DFT code", "energy_above_hull_meV_per_atom": 159, "magnetic_order": "antiferromagnetic"}, "notes_on_the_results": {"notes": ["With so small a gap the electrons are smeared by 0.15 eV, as a metal's are, which can put some of them across it.", "There are imaginary modes at 1 of the 8 wavevectors that were calculated. The lowest calculated mode is 21i cm⁻¹ at q = (0, 1/2, 0). It has 70% of its kinetic energy on Bi and 23% on O. O moves furthest. So the crystal would probably distort at 0 K, unless zero-point motion prevents it. Heat can make such a structure stable, which harmonic phonons can't show.", "The sums over the modes don't count as values, since they need every mode to be real. With every imaginary mode, which is 0.6% of all, taken as a real one of the same size, the sums over the zone give a mean frequency of 343 cm⁻¹, a zero-point energy of 63.9 meV per atom, and at 298 K an entropy of 24.1 and a heat capacity of 19.2 J/(K·mol of atoms). The lowest gap in the spectrum runs from 226 to 254 cm⁻¹.", "The forces are those of its calculated antiferromagnetic order at 0 K.", "The remaining notes are on the crystal's structure and ground state.", "The crystal's relaxation moved far from the starting structure."]}, "run_times": {"this_property": ["Our DFT code, r²SCAN+rVV10 single point, 422 runs (spin-polarised): from 36 s (28 atoms, 128 k-points) to 5.3 min (28 atoms, 320 k-points) on 16 vCPUs (AMD EPYC), summing to 18 h.", "Our DFT code, r²SCAN+rVV10 single point, 84 runs (56 atoms, 160 k-points, spin-polarised): 3.2 to 5.7 min each on 32 vCPUs (AMD EPYC), summing to 5.9 h.", "phonopy, phonon spectrum and thermal properties from given force constants (14 atoms): 3 s on 4 vCPUs (Intel Xeon).", "phonopy, phonon density of states from given force constants (14 atoms): 2 s on 4 vCPUs (Intel Xeon).", "phonopy, phonon dispersion from given force constants (14 atoms): 1 s on 4 vCPUs (Intel Xeon).", "Together these used 475 vCPU-hours."]}}